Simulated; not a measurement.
{"formula": "C16H12O3", "space_group": "P2_1", "property": "band gap", "method": {"name": "HSE06, without phonons or spin–orbit coupling, but for the values that name the coupling", "program": "dft", "known_error": ""}, "notes": ["Coordinates of k are in the reciprocal axes of the conventional cell."], "structure": {"cell": {"a": 8.735, "b": 4.803, "c": 13.633, "beta": 96.07}, "sites": [["C", "2a", 0.0387, 0, 0.3182], ["C", "2a", 0.054, 0.0687, 0.868], ["C", "2a", 0.0531, 0.2032, 0.2372], ["C", "2a", 0.0724, 0.8797, 0.7924], ["C", "2a", 0.079, 0.5874, 0.0862], ["C", "2a", 0.162, 0.6391, 0.4306], ["C", "2a", 0.1725, 0.8246, 0.3526], ["C", "2a", 0.1918, 0.217, 0.1914], ["C", "2a", 0.2036, 0.4124, 0.1145], ["C", "2a", 0.2229, 0.8855, 0.7489], ["C", "2a", 0.2855, 0.4687, 0.462], ["C", "2a", 0.3081, 0.84, 0.3072], ["C", "2a", 0.323, 0.0317, 0.2236], ["C", "2a", 0.3424, 0.63, 0.9948], ["C", "2a", 0.4205, 0.4823, 0.4157], ["C", "2a", 0.432, 0.6681, 0.3392], ["H", "2a", 0.0565, 0.6298, 0.4657], ["H", "2a", 0.0853, 0.7387, 0.0282], ["H", "2a", 0.1492, 0.2067, 0.8917], ["H", "2a", 0.2064, 0.9369, 0.6704], ["H", "2a", 0.2541, 0.5928, 0.9333], ["H", "2a", 0.2829, 0.6861, 0.7546], ["H", "2a", 0.2969, 0.0427, 0.7875], ["H", "2a", 0.2764, 0.327, 0.523], ["H", "2a", 0.3294, 0.8398, 0.0238], ["H", "2a", 0.4551, 0.607, 0.9691], ["H", "2a", 0.4644, 0.1832, 0.6974], ["H", "2a", 0.483, 0.8483, 0.5599], ["O", "2a", 0.0812, 0.4755, 0.6432], ["O", "2a", 0.3339, 0.4261, 0.0707], ["O", "2a", 0.4423, 0.0288, 0.1835]], "relaxed_in": "r²SCAN+rVV10", "starting_structure": "a measured one from the Crystallography Open Database"}, "values": {"band_gap_eV": 2.48, "gap_type": "direct", "valence_top_at": "zone-boundary point k = (0.5, 0, 0)", "conduction_bottom_at": "zone-boundary point k = (0.5, 0, 0)", "least_direct_gap_eV": 2.48, "band_gap_with_spin_orbit_eV": 2.48}, "ground_state": {"method": "r²SCAN+rVV10", "program": "dft", "energy_above_hull_meV_per_atom": 216, "band_gap_eV": 1.78, "magnetic_order": "none"}, "notes_on_the_results": {"notes": ["Spin–orbit coupling doesn't change the gap in r²SCAN on this structure, and so is taken not to change HSE06's."]}, "run_times": {"this_property": ["HSE06 single point with band energies (62 atoms, 18 k-points, bands at 6 k-points): 55 s on 32 vCPUs (Intel Xeon).", "r²SCAN single point, 2 runs (62 atoms): 28 s (18 k-points) and 30 s (72 k-points) on 16 vCPUs (Intel Xeon).", "r²SCAN single point with band energies, 3 runs (62 atoms, 18 k-points): from 29 s (bands at 18 k-points) to 55 s (bands at 54 k-points) on 16 vCPUs (Intel Xeon), summing to 2.0 min.", "r²SCAN+SOC single point with band energies (62 atoms, 18 k-points, with a search for the band edges over many further k-points): 4.8 min on 16 vCPUs (Intel Xeon).", "Together these used 2.5 vCPU-hours.", "Of these, the runs added for a study of the band edges with spin–orbit coupling (methods run: r²SCAN, r²SCAN+SOC) used 2.1 vCPU-hours.", "A calculation may also rest on runs that weren't added for it."]}}